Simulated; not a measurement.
{"conductor": "Au (fcc)", "fault": "extrinsic stacking fault on (1 1 1), with the vector 1/6[1 1 -2] on each of two planes", "series": ["Planar faults in Au (fcc)", "The extrinsic stacking fault on (1 1 1), with the vector 1/6[1 1 -2] on each of two planes, in fcc conductors"], "method_of_the_energies": "Plane-wave PAW DFT in our DFT code, at 0 K, without vibrations or spin–orbit coupling. The periodic cell has 20 atoms, and two faults about 24 Å apart, which an inversion makes alike. r²SCAN relaxed its atoms (to 0.015 eV/Å, on a coarser mesh, and without the program's test for saddles) and its third vector. The energies are single points on a mesh of 3,552 k-points in the whole zone, in 2 layers along the normal, with a Gaussian smearing of 0.15 eV extrapolated to none, and with the search for lower electronic states on. Those in PBEsol and RPBE are on r²SCAN's structures, scaled evenly to each method's own bulk volume. The plane waves fade out smoothly around 450 eV in r²SCAN, 450 eV in PBEsol and 450 eV in RPBE. The fault's energy is the excess over the perfect crystal, on the same k-points in the plane, so that much of their error cancels.", "method_of_the_resistance": "Landauer transmission at zero bias between two semi-infinite perfect crystals, from plane-wave PAW DFT in our DFT code, in r²SCAN, PBEsol, LAK (the meta-GGA of Lebeda, Aschebrock and Kümmel) and PBEsol+SOC (with spin–orbit coupling), all on one structure. The junction's potential comes from a slab of 23 atoms, with about 15 Å or more of each crystal, k-points that span 38 Å or more, a Gaussian smearing of 0.1 eV and no search for lower electronic states. The program then solved that slab again with Fermi–Dirac occupations at 300 K, on k-points that it chose for an error of 2% in the resistance (3136 inequivalent ones in r²SCAN, where the table of runs counts the first run's). Each crystal's potential comes from a bulk run of its own. The plane waves fade out smoothly around 420 eV in r²SCAN, 330 eV in PBEsol, 570 eV in LAK and 330 eV in PBEsol+SOC. The conductance per area, G, is averaged over the electrons' energies at 300 K, with the atoms at rest, and is summed over 3,485 inequivalent k-points in r²SCAN, which the program refined. With G₁ and G₂ the perfect crystals' ballistic conductances, the specific resistance is 1/G − (1/G₁ + 1/G₂)/2, a formula that takes the arriving electrons' directions to be randomised. 1 fΩ m² is 10⁻¹⁵ Ω m². The junction is one fault of the periodic cell, cut midway to the next on each side, and not relaxed again.", "structure_found_by": "The crystal above each of two neighbouring planes was moved by the vector. r²SCAN relaxed that from a shaken start, in its smallest repeat. So it's the sharp fault, with no search for a wider or rebuilt one.", "tests": "For four faults in Cu, Ru and NiAl, a cell about 1.5 times as long, on finer meshes, changed the energy by under 1% and the resistance by under 3%. On 15 ordered grain boundaries in 11 conductors, 25 Å of each crystal in the slab changed the resistance by at most 0.5%. As a second code, SIESTA with TBtrans repeated 21 of our smaller general boundaries and faults in PBEsol, on the same structures and by the same formula. Of those, 9 had guests, and all were drawn at random. Our DFT code's whole resistance differed from SIESTA's by a median 0.9%, and by at most 19%.", "lab_check": "This method missed its lab check. Aluminium's coherent twin resisted 9 times as much as in its one measurement, in each of two programs. Stacking faults in Al and Au differed from uncertain measurements by a factor of 1.5 on average. These energies haven't been compared with measurements.", "geometry": {"r²SCAN_lattice_constants_A": [4.124, 4.124, 4.124], "further_slide_as_it_relaxed_A": 0.0}, "energy_J_m2": {"r²SCAN": 0.033, "PBEsol": 0.034, "RPBE": 0.026}, "resistance": {"r²SCAN": {"specific_resistance_fOhm_m2": 0.0406, "conductance_per_fOhm_m2": 0.816, "perfect_crystal's_ballistic_conductance_per_fOhm_m2": 0.844, "percent_of_channels_reflected": 3.31, "program's_estimate_of_the_k_sum's_error_in_the_conductance_percent": 0.2}, "PBEsol": {"specific_resistance_fOhm_m2": 0.0471, "conductance_per_fOhm_m2": 0.8076, "perfect_crystal's_ballistic_conductance_per_fOhm_m2": 0.84, "percent_of_channels_reflected": 3.8, "program's_estimate_of_the_k_sum's_error_in_the_conductance_percent": 0.2}, "LAK": {"specific_resistance_fOhm_m2": 0.0343, "conductance_per_fOhm_m2": 0.8255, "perfect_crystal's_ballistic_conductance_per_fOhm_m2": 0.85, "percent_of_channels_reflected": 2.83, "program's_estimate_of_the_k_sum's_error_in_the_conductance_percent": 0.2}, "PBEsol+SOC": {"specific_resistance_fOhm_m2": 0.0692, "conductance_per_fOhm_m2": 0.792, "perfect_crystal's_ballistic_conductance_per_fOhm_m2": 0.838, "percent_of_channels_reflected": 5.48, "program's_estimate_of_the_k_sum's_error_in_the_conductance_percent": 0.2}}, "its_range_across_methods_as_percent_of_their_mean": 73.2, "resistivity_that_one_such_fault_across_a_line_every_10_nm_would_add_uOhm_cm": {"r²SCAN": 0.406, "PBEsol": 0.471, "LAK": 0.343, "PBEsol+SOC": 0.692}, "copper_by_the_same_methods": {"of": "the same fault", "specific_resistance_fOhm_m2": {"r²SCAN": 0.0333, "PBEsol": 0.0359, "LAK": 0.0344}, "this_one's_over_that": {"r²SCAN": 1.2, "PBEsol": 1.3, "LAK": 1.0}}, "the_fault": {"about": "In r²SCAN, against the perfect crystal with as many atoms. An atom is disturbed if its dozen or so nearest neighbours lie, as a root mean square, over 0.29 Å from their places on either side.", "repeat's_area_A2": 7.4, "excess_volume_A3_per_A2": 0.05, "disturbed_atoms_per_nm2": 40.7, "thickness_of_their_layer_A": 4.8, "change_in_pairs_within_3.52_A_per_nm2": {"Au–Au": 0.0}, "shortest_distances_A": {"Au–Au": {"here": 2.92, "in_the_bulk": 2.92}}, "roomiest_hole's_distance_to_its_atoms_A": {"here": 2.07, "in_the_bulk": 2.06}}, "structure": {"repeat_in_the_plane_A": [[2.9164, 0.0, 0.0], [1.4582, 2.5257, 0.0]], "lower_crystal": {"fills_the_heights_below_A": -1.191, "vectors_A": [[-1.4582, -2.5257, 0.0], [1.4582, -2.5257, 0.0], [0.0, -1.6838, 2.3813]], "atoms_A": [["Au", 0.0, 0.0, 0.0]]}, "atoms_between_A": [["Au", 0.0, 0.0, 0.0], ["Au", 1.461, 0.843, 2.382], ["Au", 2.92, 1.687, 4.764], ["Au", 0.004, 0.003, 7.146], ["Au", 1.461, 0.844, 9.539], ["Au", 0.001, 0.001, 11.931], ["Au", 2.916, 1.684, 14.323], ["Au", -0.002, -0.001, 16.716], ["Au", 1.455, 0.841, 19.097], ["Au", 2.912, 1.682, 21.479], ["Au", 2.911, -0.002, 23.861]], "upper_crystal": {"fills_the_heights_above_A": 25.051, "vectors_A": [[-1.4582, -2.5257, 0.0], [1.4582, -2.5257, 0.0], [0.0, -1.6838, 2.3813]], "atoms_A": [["Au", -0.005, -0.002, 23.861]]}}, "run_times": ["r²SCAN relaxation of the bulk, in our DFT code (1 atoms): 7 s on 16 vCPUs (AMD EPYC).", "r²SCAN relaxation of the faulted cell, in our DFT code (20 atoms): 17 s on one H200.", "r²SCAN single points of the grains' perfect crystals, in our DFT code, 2 runs (1 atoms): 9 to 32 s each on one H200.", "r²SCAN single point of the bicrystal, in our DFT code (20 atoms): 102 s on one H200.", "PBEsol relaxation of the bulk, in our DFT code (1 atoms): 6 s on one H200.", "PBEsol single point of the bicrystal, in our DFT code (20 atoms): 101 s on one H200.", "PBEsol single points of the grains' perfect crystals, in our DFT code (1 atoms): 24 s on one H200.", "RPBE relaxation of the bulk, in our DFT code (1 atoms): 7 s on one H200.", "RPBE single point of the bicrystal, in our DFT code (20 atoms): 108 s on one H200.", "RPBE single points of the grains' perfect crystals, in our DFT code (1 atoms): 25 s on one H200.", "r²SCAN transmission in our DFT code (23 atoms): 124 s on one H200.", "PBEsol transmission in our DFT code (23 atoms): 85 s on one H200.", "LAK transmission in our DFT code (23 atoms): 166 s on one H200.", "PBEsol+SOC transmission in our DFT code (23 atoms): 281 s on one H200."]}